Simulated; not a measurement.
{"series": "H, at the vacancy that O125 leaves in a stack of amorphous HfO₂ on amorphous InGa₃Zn₂O₈, and in stacks made from the same glass, by the channel's share of In among In and Ga", "what_changes": "the channel's share of In among In and Ga, and with it the glass's own bonds and built-in field, as it rearranged when its cations were replaced. So a change between members is partly an accident of this small cell, and needn't have the sign of the mean over a film", "about": "These values are gathered from the members' own records, and the series may have further members that aren't given here. A pair of members is compared in the methods that have both. The methods disagree on it if two put it in opposite orders, each by more than any stated margin, and it's otherwise too close to tell if one is within that margin. Signs are counted likewise. A percentage is null where the mean size is within the margin. Agreement between methods doesn't show that they're right.", "quantities": [{"quantity": "the binding energy against the free atoms or radicals, in eV, with the Fermi level at mid-gap in the material that each member names", "methods_and_checks": ["Plane-wave PAW DFT, with waves that fade out about a cutoff of 510 eV and end at 561, the one k-point (¼, ¼, ¼) and 0.01 eV of Gaussian smearing. The meta-GGA r²SCAN and the screened hybrid HSE06 each relaxed all the atoms, at a fixed lattice. The learned potential PET-MAD proposed the forms. Each defect is in its lowest held charge, and a group such as OH is whole unless a note says otherwise. A layer's band edges are calculated apart, in the same functional on a k-mesh, and lined up by the potential at its inner atoms. They are the bulk material's, and lack a thin layer's confinement, though a monolayer's are those of the lone sheet. A crystal's have r²SCAN's shift from spin–orbit coupling, which nothing else has, and a glass's lie in the tails of its bands. Against 10 measured activation energies of H₂'s reaction with dangling bonds and of the H's loss, with zero-point terms, HSE06 was 0.35 eV off on average (16% of their size). That missed our marks, but beat predicting no change between like cases. The others' mean misses were: HISS 0.36 eV (17%), r²SCAN 0.39 eV (18%). At the Si and Ge of a channel, its barriers counted from H₂ in the gas were on average 0.33 eV too low (21%), and its energies to free an H atom 0.48 eV too high (18%). Some of the measured barriers count from H₂ dissolved in the oxide, which could move that first error by 0.1 eV (6%) either way. Those are all in Si, SiGe, SiC or SiO₂, and no other material's, passivant's or step's energy was checked. r²SCAN's anharmonic X–H stretches were on average 2.6% from 12 measured ones, some of them on free surfaces. That failed our check, as it did no better between like cases than predicting no change. Against 10 measured levels of dangling bonds at Si and SiC under SiO₂, HSE06 was 0.58 eV off on average (28% of the gap). That failed our check, as it did no better between like cases than predicting no change. On Si its +1/0 levels were on average 0.31 eV too low (28%), and its 0/−1 levels 0.13 eV too high (12%). On SiC those of a C adatom over a second-layer C, which may not be the measured centre, were 2.01 eV too high (62%). Against 46 measured levels of main-group defects in bulk crystals, placed in the middle of such stacks' channels, HSE06 gave a value for 43, and was 0.13 eV off on average (7% of the gap). That missed our marks, but beat predicting no change between like cases. Against 24 measured levels of transition metals placed likewise, HSE06 was 0.18 eV off on average (13% of the gap). That passed our check. Against 9 measured levels in insulators, which are less surely assigned, HSE06 gave a value for 7, and was 0.54 eV off on average (8% of the insulator's calculated gap), mostly too low. That missed our marks, but beat predicting no change between like cases. Against 36 measured valence offsets at insulators, HSE06 was 0.73 eV off on average (36% of their size), mostly too low. That missed our marks, but beat predicting no change between like cases. HSE06's isotropic hyperfine couplings were a median of 22% from 9 measured ones. That missed our marks, but beat predicting no change between like cases."], "members": [{"member": "25%: a vacancy of O, with amorphous InGa₃Zn₂O₈", "note": "At mid-gap HSE06 has the charge +2 when bare, and +3 with the passivant. In HSE06's charge +3 the passivant has left the vacancy's neighbours, and bonds only to O96. That charge's energies and levels are those of the open vacancy with the passivant beside it. Bare: In HSE06's charge +2 every held start rebonded, so that the defect left the site at which it was made, or spread into the glass. A level to a charge that stayed includes that rearrangement, which needn't be undone when the carrier returns. With the passivant: In r²SCAN charge +3 lies 0.91 eV lower, by its relaxation alone, once the defect has moved to a site nearby, which isn't counted here.", "HSE06": 3.14, "HISS": 3.44, "r²SCAN": 2.58}, {"member": "75%: a vacancy of O, with amorphous In₃GaZn₂O₈", "note": "At mid-gap HSE06 has the charge +2 when bare, and +3 with the passivant. In HSE06's charge +3 the passivant has left the vacancy's neighbours, and bonds only to O204. The vacancy has itself moved or spread, so that charge's energies and levels include a rearrangement, which the bare defect's may lack. Bare: In HSE06's charge +2 the stack has rebonded well beyond the defect, and an atom over 5 Å away has moved by over 1 Å. Its energy and levels include that rearrangement. With the passivant: In HSE06 these atoms have left their sites in the clean stack, by up to 1.9 Å: in charge +3, O204. The energies and levels of such a charge include that rearrangement. With the passivant: In HSE06's charge +3 and +1 the stack has rebonded well beyond the defect, and an atom over 5 Å away has moved by over 1 Å. Its energy and levels include that rearrangement.", "HSE06": 4.16, "HISS": 4.3, "r²SCAN": 3.91}], "agreement": {"margin": 0.05, "all methods": {"on_each_member's_sign": {"agree": 2, "disagree": 0}, "on_each_pair's_order": {"agree": 1, "disagree": 0}}, "HISS against HSE06": {"on_each_member's_sign": {"agree": 2, "disagree": 0}, "on_each_pair's_order": {"agree": 1, "disagree": 0}, "mean_difference": 0.22, "mean_absolute_difference_as_percent_of_the_mean_size": 6.0, "mean_absolute_difference_in_changes_between_members_as_percent_of_their_mean_size": 15.7}, "r²SCAN against HSE06": {"on_each_member's_sign": {"agree": 2, "disagree": 0}, "on_each_pair's_order": {"agree": 1, "disagree": 0}, "mean_difference": -0.405, "mean_absolute_difference_as_percent_of_the_mean_size": 11.1, "mean_absolute_difference_in_changes_between_members_as_percent_of_their_mean_size": 30.4}}}, {"quantity": "the energy that passivation takes up, in eV, with atoms exchanged with their elements and the Fermi level at mid-gap in the material that each member names", "methods_and_checks": ["Plane-wave PAW DFT, with waves that fade out about a cutoff of 510 eV and end at 561, the one k-point (¼, ¼, ¼) and 0.01 eV of Gaussian smearing. The meta-GGA r²SCAN and the screened hybrid HSE06 each relaxed all the atoms, at a fixed lattice. The learned potential PET-MAD proposed the forms. Each defect is in its lowest held charge, and a group such as OH is whole unless a note says otherwise. A layer's band edges are calculated apart, in the same functional on a k-mesh, and lined up by the potential at its inner atoms. They are the bulk material's, and lack a thin layer's confinement, though a monolayer's are those of the lone sheet. A crystal's have r²SCAN's shift from spin–orbit coupling, which nothing else has, and a glass's lie in the tails of its bands. Against 10 measured activation energies of H₂'s reaction with dangling bonds and of the H's loss, with zero-point terms, HSE06 was 0.35 eV off on average (16% of their size). That missed our marks, but beat predicting no change between like cases. The others' mean misses were: HISS 0.36 eV (17%), r²SCAN 0.39 eV (18%). At the Si and Ge of a channel, its barriers counted from H₂ in the gas were on average 0.33 eV too low (21%), and its energies to free an H atom 0.48 eV too high (18%). Some of the measured barriers count from H₂ dissolved in the oxide, which could move that first error by 0.1 eV (6%) either way. Those are all in Si, SiGe, SiC or SiO₂, and no other material's, passivant's or step's energy was checked. r²SCAN's anharmonic X–H stretches were on average 2.6% from 12 measured ones, some of them on free surfaces. That failed our check, as it did no better between like cases than predicting no change. Against 10 measured levels of dangling bonds at Si and SiC under SiO₂, HSE06 was 0.58 eV off on average (28% of the gap). That failed our check, as it did no better between like cases than predicting no change. On Si its +1/0 levels were on average 0.31 eV too low (28%), and its 0/−1 levels 0.13 eV too high (12%). On SiC those of a C adatom over a second-layer C, which may not be the measured centre, were 2.01 eV too high (62%). Against 46 measured levels of main-group defects in bulk crystals, placed in the middle of such stacks' channels, HSE06 gave a value for 43, and was 0.13 eV off on average (7% of the gap). That missed our marks, but beat predicting no change between like cases. Against 24 measured levels of transition metals placed likewise, HSE06 was 0.18 eV off on average (13% of the gap). That passed our check. Against 9 measured levels in insulators, which are less surely assigned, HSE06 gave a value for 7, and was 0.54 eV off on average (8% of the insulator's calculated gap), mostly too low. That missed our marks, but beat predicting no change between like cases. Against 36 measured valence offsets at insulators, HSE06 was 0.73 eV off on average (36% of their size), mostly too low. That missed our marks, but beat predicting no change between like cases. HSE06's isotropic hyperfine couplings were a median of 22% from 9 measured ones. That missed our marks, but beat predicting no change between like cases."], "members": [{"member": "25%: a vacancy of O, with amorphous InGa₃Zn₂O₈", "note": "At mid-gap HSE06 has the charge +2 when bare, and +3 with the passivant. In HSE06's charge +3 the passivant has left the vacancy's neighbours, and bonds only to O96. That charge's energies and levels are those of the open vacancy with the passivant beside it. Bare: In HSE06's charge +2 every held start rebonded, so that the defect left the site at which it was made, or spread into the glass. A level to a charge that stayed includes that rearrangement, which needn't be undone when the carrier returns. With the passivant: In r²SCAN charge +3 lies 0.91 eV lower, by its relaxation alone, once the defect has moved to a site nearby, which isn't counted here."}, {"member": "75%: a vacancy of O, with amorphous In₃GaZn₂O₈", "note": "At mid-gap HSE06 has the charge +2 when bare, and +3 with the passivant. In HSE06's charge +3 the passivant has left the vacancy's neighbours, and bonds only to O204. The vacancy has itself moved or spread, so that charge's energies and levels include a rearrangement, which the bare defect's may lack. Bare: In HSE06's charge +2 the stack has rebonded well beyond the defect, and an atom over 5 Å away has moved by over 1 Å. Its energy and levels include that rearrangement. With the passivant: In HSE06 these atoms have left their sites in the clean stack, by up to 1.9 Å: in charge +3, O204. The energies and levels of such a charge include that rearrangement. With the passivant: In HSE06's charge +3 and +1 the stack has rebonded well beyond the defect, and an atom over 5 Å away has moved by over 1 Å. Its energy and levels include that rearrangement.", "HSE06": -1.89, "HISS": -2.04, "r²SCAN": -1.58}]}, {"quantity": "the level +3/+1 with the passivant, in eV over the valence edge of the material that each member names", "methods_and_checks": ["Plane-wave PAW DFT, with waves that fade out about a cutoff of 510 eV and end at 561, the one k-point (¼, ¼, ¼) and 0.01 eV of Gaussian smearing. The meta-GGA r²SCAN and the screened hybrid HSE06 each relaxed all the atoms, at a fixed lattice. The learned potential PET-MAD proposed the forms. Each defect is in its lowest held charge, and a group such as OH is whole unless a note says otherwise. A layer's band edges are calculated apart, in the same functional on a k-mesh, and lined up by the potential at its inner atoms. They are the bulk material's, and lack a thin layer's confinement, though a monolayer's are those of the lone sheet. A crystal's have r²SCAN's shift from spin–orbit coupling, which nothing else has, and a glass's lie in the tails of its bands. Against 10 measured activation energies of H₂'s reaction with dangling bonds and of the H's loss, with zero-point terms, HSE06 was 0.35 eV off on average (16% of their size). That missed our marks, but beat predicting no change between like cases. The others' mean misses were: HISS 0.36 eV (17%), r²SCAN 0.39 eV (18%). At the Si and Ge of a channel, its barriers counted from H₂ in the gas were on average 0.33 eV too low (21%), and its energies to free an H atom 0.48 eV too high (18%). Some of the measured barriers count from H₂ dissolved in the oxide, which could move that first error by 0.1 eV (6%) either way. Those are all in Si, SiGe, SiC or SiO₂, and no other material's, passivant's or step's energy was checked. r²SCAN's anharmonic X–H stretches were on average 2.6% from 12 measured ones, some of them on free surfaces. That failed our check, as it did no better between like cases than predicting no change. Against 10 measured levels of dangling bonds at Si and SiC under SiO₂, HSE06 was 0.58 eV off on average (28% of the gap). That failed our check, as it did no better between like cases than predicting no change. On Si its +1/0 levels were on average 0.31 eV too low (28%), and its 0/−1 levels 0.13 eV too high (12%). On SiC those of a C adatom over a second-layer C, which may not be the measured centre, were 2.01 eV too high (62%). Against 46 measured levels of main-group defects in bulk crystals, placed in the middle of such stacks' channels, HSE06 gave a value for 43, and was 0.13 eV off on average (7% of the gap). That missed our marks, but beat predicting no change between like cases. Against 24 measured levels of transition metals placed likewise, HSE06 was 0.18 eV off on average (13% of the gap). That passed our check. Against 9 measured levels in insulators, which are less surely assigned, HSE06 gave a value for 7, and was 0.54 eV off on average (8% of the insulator's calculated gap), mostly too low. That missed our marks, but beat predicting no change between like cases. Against 36 measured valence offsets at insulators, HSE06 was 0.73 eV off on average (36% of their size), mostly too low. That missed our marks, but beat predicting no change between like cases. HSE06's isotropic hyperfine couplings were a median of 22% from 9 measured ones. That missed our marks, but beat predicting no change between like cases."], "members": [{"member": "25%: a vacancy of O, with amorphous InGa₃Zn₂O₈", "note": "In HSE06's charge +3 the passivant has left the vacancy's neighbours, and bonds only to O96. That charge's energies and levels are those of the open vacancy with the passivant beside it. Bare: In HSE06's charge +2 every held start rebonded, so that the defect left the site at which it was made, or spread into the glass. A level to a charge that stayed includes that rearrangement, which needn't be undone when the carrier returns. With the passivant: In r²SCAN charge +3 lies 0.91 eV lower, by its relaxation alone, once the defect has moved to a site nearby, which isn't counted here.", "HSE06": 3.14, "HISS": 3.8, "TASK": 2.22, "r²SCAN": 2.07}, {"member": "75%: a vacancy of O, with amorphous In₃GaZn₂O₈", "note": "In HSE06's charge +3 the passivant has left the vacancy's neighbours, and bonds only to O204. The vacancy has itself moved or spread, so that charge's energies and levels include a rearrangement, which the bare defect's may lack. Bare: In HSE06's charge +2 the stack has rebonded well beyond the defect, and an atom over 5 Å away has moved by over 1 Å. Its energy and levels include that rearrangement. With the passivant: In HSE06 these atoms have left their sites in the clean stack, by up to 1.9 Å: in charge +3, O204. The energies and levels of such a charge include that rearrangement. With the passivant: In HSE06's charge +3 and +1 the stack has rebonded well beyond the defect, and an atom over 5 Å away has moved by over 1 Å. Its energy and levels include that rearrangement.", "HSE06": 2.75, "HISS": 3.28, "TASK": 2.0, "r²SCAN": 1.88}], "agreement": {"margin": 0.05, "HISS against HSE06": {"on_each_member's_sign": {"agree": 2, "disagree": 0}, "on_each_pair's_order": {"agree": 1, "disagree": 0}, "mean_difference": 0.595, "mean_absolute_difference_as_percent_of_the_mean_size": 20.2, "mean_absolute_difference_in_changes_between_members_as_percent_of_their_mean_size": 33.3}, "TASK against HSE06": {"on_each_member's_sign": {"agree": 2, "disagree": 0}, "on_each_pair's_order": {"agree": 1, "disagree": 0}, "mean_difference": -0.835, "mean_absolute_difference_as_percent_of_the_mean_size": 28.4, "mean_absolute_difference_in_changes_between_members_as_percent_of_their_mean_size": 43.6}, "r²SCAN against HSE06": {"on_each_member's_sign": {"agree": 2, "disagree": 0}, "on_each_pair's_order": {"agree": 1, "disagree": 0}, "mean_difference": -0.97, "mean_absolute_difference_as_percent_of_the_mean_size": 32.9, "mean_absolute_difference_in_changes_between_members_as_percent_of_their_mean_size": 51.3}}}]}